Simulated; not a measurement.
{"formula": "Cs2MnF6", "space_group": "Fm-3m", "property": "magnetocrystalline anisotropy and orbital moments", "method": {"name": "r²SCAN with spin–orbit coupling, by second variation with a local stand-in for r²SCAN's exchange–correlation kernel in the spins' response", "program": "dft", "known_error": "We haven't tested its orbital moments against measurements."}, "notes": ["These values belong to the calculated collinear order, which may well not be the real one, and another order would have others.", "The crystal and its order are cubic, so to second order in the coupling no direction is favoured. The fourth-order constant that is left isn't calculated.", "Orbital moments are means over a site's atoms, within atomic spheres, in second variation, and positive where parallel to the atom's spin.", "The finest k-mesh has 64 points, with 105 empty bands and a smearing of 0.05 eV.", "The remaining notes are on the crystal's structure and ground state.", "In our tests on five chlorides and bromides, the gap in r²SCAN with a U was up to 1.5 eV too narrow. We have tested no fluoride, whose gap may be several eV too narrow.", "r²SCAN+U can choose the wrong magnetic order, or give one to a crystal that really has none."], "caution": "The crystal's structure or ground state is in some doubt; see the notes after the results.", "values": {"anisotropy_constant_MJ_per_m3": null, "spin_magnetisation_T": 0.2, "orbital_moments_μB": {"spins along a": {"Mn": -0.017}}}, "structure": {"cell": {"a": 8.945}, "sites": [["Cs", "8c", 0.25, 0.25, 0.25], ["Mn", "4a", 0, 0, 0], ["F", "24e", 0.203, 0, 0]], "relaxed_in": "r²SCAN+U (U = 1.7 eV on Mn)", "starting_structure": "a calculated one from the Materials Project"}, "ground_state": {"method": "r²SCAN+U", "program": "dft", "energy_above_hull_meV_per_atom": 0, "magnetic_order": "ferromagnetic", "kind_of_order_is_decided_in_this_method": false}, "notes_on_the_results": {"notes": ["Spin–orbit coupling is added to the collinear state by second variation. In r²SCAN the spin moments within atomic spheres are Mn 2.44 μB. This calculation leaves out the U, so its moments and gap differ from the ground state's. Without spin–orbit coupling, and on a rough k-mesh, the gap is about 3.7 eV.", "The remaining notes are on the crystal's structure and ground state.", "The magnetic order is undecided, since the lowest states are too close to rank with confidence.", "The gap depends on the order: in r²SCAN+U and on the same k-points, another state, with opposed spins and no net moment, has a gap that is 0.12 eV wider."]}, "run_times": {"this_property": ["r²SCAN single point with force-theorem magnetic anisotropy (9 atoms, 4×4×4 k-mesh, spin-polarised): 20 s on 4 vCPUs (AMD EPYC)."]}}